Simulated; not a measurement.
{"formula": "ScAuSn", "space_group": "P6_3mc", "property": "electric field gradients and quadrupole couplings", "method": {"name": "r²SCAN", "program": "dft", "known_error": "These runs use's own PAW data, which differ from the ground state's."}, "notes": ["The gradients are for atoms at rest. Vzz is the tensor's principal value of largest size. A coupling is the size of eQVzz/h, for the isotope's tabulated quadrupole moment Q (Stone, IAEA, INDC(NDS)-0833, 2021).", "Spin–orbit coupling is left out, which can move the gradients at and beside Au and Sn. In our tests it moved some heavy elements' by next to nothing, and Bi's in Bi₂Se₃ by over half."], "caution": "Some of these results are doubtful; see the notes after them.", "structure": {"cell": {"a": 4.543, "c": 7.205}, "sites": [["Sc", "2a", 0, 0, 0], ["Au", "2b", "1/3", "2/3", 0.157], ["Sn", "2b", "1/3", "2/3", 0.7695]], "relaxed_in": "r²SCAN", "starting_structure": "a calculated one from the Open Quantum Materials Database"}, "values": {"sites": {"Sc": {"Vzz_1e21_V_per_m2": 0.34, "asymmetry": 0.0, "isotope": "45Sc", "quadrupole_coupling_size_MHz": 1.81, "highest_NQR_line_MHz": 0.389}, "Au": {"Vzz_1e21_V_per_m2": 3.32, "asymmetry": 0.0, "Vzz_axis": "along c (towards a neighbouring Sn)", "isotope": "197Au", "quadrupole_coupling_size_MHz": 43.9, "highest_NQR_line_MHz": 22.0}, "Sn": {"Vzz_1e21_V_per_m2": 8.96, "asymmetry": 0.0}}}, "ground_state": {"method": "r²SCAN", "program": "dft", "energy_above_hull_meV_per_atom": 95, "magnetic_order": "none"}, "notes_on_the_results": {"notes": ["By Löwdin's projections in the DFT code, Au's d orbitals hold 9.59 electrons, and dxy + dx²−y² − (dxz + dyz)/2 − dz² is −0.05, with z along the axis of Vzz. These counts move charge from anions to cations, so they compare only between sites with like neighbours, and to about 0.03 electron. A positive imbalance makes Vzz more positive, but uneven p orbitals, which aren't counted, often outweigh it.", "The gradient at Au is less sure than the known error says. Those of linear gold(I) were 11 to 38% too small, and those of square-planar gold(III) up to 1.9 mm/s off, most of all where the measured one is near zero.", "At Sc and Sn, a coarser mesh of k-points may change the gradient by up to a quarter, or by 0.04 × 10²¹ V/m² where it is small.", "The remaining notes are on the crystal's structure and ground state.", "The crystal lies 95 meV per atom above another structure of this formula, a measured one (COD 1510293) in space group F-43m."]}, "run_times": {"this_property": ["r²SCAN single point with electric field gradients (6 atoms, 3,888 k-points): 65 s on 4 vCPUs (Intel Xeon).", "r²SCAN single point with electric field gradients on a coarser k-mesh as a check (6 atoms, 1,764 k-points): 30 s on 4 vCPUs (Intel Xeon).", "r²SCAN single point (6 atoms, 847 k-points): 23 s on 4 vCPUs (Intel Xeon).", "Together these used 7.9 vCPU-minutes."]}}